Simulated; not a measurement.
{"formula": "TaNb2C3", "space_group": "C2/m", "property": "Bader charges", "method": {"name": "r²SCAN, with Bader's analysis of the density", "program": "our DFT code", "known_error": "In our tests on over 100 crystals, our DFT code's and VASP's mean charges of an element differed by 0.01 e in the median, and by about 0.3 e at most, in perchlorates, where our DFT code's match a calculation with all the electrons."}, "notes": ["A Bader charge is not an oxidation state: in a salt it's usually smaller, and in an alloy it also counts how the atoms share the space.", "Our own script averages the atoms' charges, and gives any maximum of the density on a bond between two like atoms of a non-metal or metalloid to those atoms.", "Electrons between the atoms, as in an electride, count as an atom's unless the density has a maximum there.", "The values leave out spin–orbit coupling."], "values": {"mean_charges_e": {"Ta": 2.04, "Nb": 1.83, "C": -1.9}, "mean_basin_volumes_Å3": {"Ta": 10.7, "Nb": 10.8, "C": 11.6}}, "structure": {"cell": {"a": 5.48, "b": 9.494, "c": 5.483, "beta": 109.47}, "sites": [["Ta", "4g", 0, 0.3339, 0], ["Nb", "2a", 0, 0, 0], ["Nb", "2d", 0, 0.5, 0.5], ["Nb", "4h", 0, 0.1653, 0.5], ["C", "4i", 0.2535, 0, 0.753], ["C", "8j", 0.2498, 0.3318, 0.7531]], "relaxed_in": "r²SCAN", "starting_structure": "a calculated one from the Alexandria database"}, "ground_state": {"method": "r²SCAN", "program": "our DFT code", "energy_above_hull_meV_per_atom": 13, "magnetic_order": "none"}, "notes_on_the_results": {"notes": ["The remaining notes are on the crystal's structure and ground state.", "Another structure of this formula, one from our own calculations in space group P6_3/mcm, lies 7 meV per atom below the crystal."]}, "run_times": {"this_property": ["Our DFT code, r²SCAN single point with Bader charges (12 atoms, 9×9×9 k-mesh): 14 s on 16 vCPUs (AMD EPYC)."]}}